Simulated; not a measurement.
{"formula": "Sn2Ta2O7", "space_group": "Fd-3m", "property": "relaxed structure and ground state", "method": {"name": "optB88-vdW", "program": "VASP 6.6.1", "in_general": "The crystal is relaxed with density functional theory in VASP, a plane-wave PAW code, using optB88-vdW, a nonlocal van der Waals functional, with spin. DFT starts from a learned potential's guess (PET-MAD or PET-OMat) where that lies near the starting structure, and from the starting structure too where the guess goes far. A few collinear magnetic orders are tried wherever a moment survives, and the relaxation keeps the starting symmetry unless such an order lowers it. All this is at 0 K, for perfectly ordered crystals, without zero-point energy, spin–orbit coupling or a Hubbard U. VASP gives the energies, forces and stresses, and our own optimiser moves the atoms and the cell, with the stress corrected for the finite cutoff."}, "structure": {"origin_choice": 2, "cell": {"a": 10.692}, "sites": [["Sn", "16c", 0, 0, 0], ["Ta", "16d", 0.5, 0.5, 0.5], ["O", "8a", 0.125, 0.125, 0.125], ["O", "48f", 0.4376, 0.125, 0.125]], "relaxed_in": "optB88-vdW", "starting_structure": "a calculated one from the Materials Project", "before_relaxation": {"space_group": "Fd-3m", "origin_choice": 2, "cell": {"a": 10.729}, "sites": [["Sn", "16c", 0, 0, 0], ["Ta", "16d", 0.5, 0.5, 0.5], ["O", "8a", 0.125, 0.125, 0.125], ["O", "48f", 0.438, 0.125, 0.125]]}}, "values": {"volume_Å3_per_atom": 13.89, "density_g_per_cm3": 7.73, "formation_energy_eV_per_atom": -2.469, "band_gap_eV": 1.54, "least_direct_gap_eV": 1.67, "magnetic_order": "none"}, "notes_on_the_results": {"notes": ["Relaxed Sn₂Ta₂O₇: space group Fd-3m, 22 atoms in the primitive cell, 13.89 Å³ per atom, 7.73 g/cm³", "Neighbours: Sn has 8 O (2 at 2.31 and 6 at 2.76 Å, the nearest two 180° apart). Ta has 6 O at 2.00 Å [TaO₆ octahedron]. O1 has 4 Sn at 2.31 Å. O2 has 2 Ta at 2.00 Å (141° apart) and 2 Sn at 2.76 Å. The shortest Sn–Sn distance is 3.78 Å, Sn–Ta 3.78 Å and Ta–Ta 3.78 Å.", "Formation energy: −2.469 eV per atom, from grey Sn (space group Fd-3m), bcc Ta (space group Im-3m) and O₂ molecules.", "Magnetism: no moments survive from a start with parallel spins.", "Band gap (optB88-vdW): 1.54 eV, indirect, from L to Γ. The least direct gap is 1.67 eV, at L."]}, "run_times": {"this_calculation": ["VASP, optB88-vdW single point, 2 runs (22 atoms): 2.5 min (4×4×4 k-mesh) and 9.2 min (16 k-points, spin-polarised, light settings) on 32 vCPUs.", "The learned potential PET-OMat, finite-difference Hessian to precondition DFT's relaxation (22 atoms): 17 s on 4 vCPUs (Intel Xeon).", "VASP, optB88-vdW relaxation (22 atoms, 16 k-points, 3 steps): 2.7 min on 32 vCPUs (AMD EPYC).", "VASP, optB88-vdW single point with band energies (22 atoms, 3×3×3 k-mesh, bands at 28 k-points): 5.1 min on 32 vCPUs (Intel Xeon).", "Together these used 10 vCPU-hours."]}}